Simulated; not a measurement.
{"formula": "RbAgSe", "space_group": "P-6m2", "property": "band gap", "method": {"name": "HSE06, without phonons or spin–orbit coupling, but for the values that name the coupling", "program": "dft", "known_error": "In our tests on 80 compounds of Cu or Ag, HSE06 missed the measured gap by 0.35 eV on average, and was usually too narrow."}, "structure": {"cell": {"a": 4.525, "c": 4.906}, "sites": [["Rb", "1a", 0, 0, 0], ["Ag", "1d", "1/3", "2/3", 0.5], ["Se", "1f", "2/3", "1/3", 0.5]], "relaxed_in": "r²SCAN+rVV10", "starting_structure": "a calculated one from the Alexandria database"}, "values": {"band_gap_eV": 1.0, "gap_type": "indirect", "valence_top_at": "A", "conduction_bottom_at": "Γ", "least_direct_gap_eV": 1.13, "least_direct_gap_at": "Γ", "band_gap_with_spin_orbit_eV": 0.98}, "ground_state": {"method": "r²SCAN+rVV10", "program": "dft", "energy_above_hull_meV_per_atom": 9, "band_gap_eV": 0.44, "magnetic_order": "none"}, "notes_on_the_results": {"notes": ["The gap with spin–orbit coupling is HSE06's, less the 0.02 eV that the coupling takes from the gap in r²SCAN on this structure.", "The remaining notes are on the crystal's structure and ground state.", "The crystal lies 9 meV per atom above another structure of this formula, one from our own calculations in space group P6_3/mmc."]}, "run_times": {"this_property": ["HSE06 single point, 2 runs (3 atoms, 6×6×6 k-mesh): 13 to 17 s each on 16 vCPUs (Intel Xeon).", "r²SCAN single point, 2 runs (3 atoms): 5 s (5×5×5 k-mesh) and 8 s (8×8×8 k-mesh) on 4 vCPUs (Intel Xeon).", "r²SCAN single point with band energies, 2 runs (3 atoms, 7×7×7 k-mesh): 6 s (bands at 12 k-points) and 12 s (bands at 128 k-points) on 4 vCPUs (Intel Xeon).", "r²SCAN+SOC single point with band energies (3 atoms, 6×6×6 k-mesh, with a search for the band edges over many further k-points): 26 s on 4 vCPUs (Intel Xeon).", "Together these used 12 vCPU-minutes.", "Of these, the runs added for a study of the band edges with spin–orbit coupling (methods run: r²SCAN, r²SCAN+SOC) used 3.8 vCPU-minutes.", "A calculation may also rest on runs that weren't added for it."]}}